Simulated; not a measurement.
{"formula": "Sc3GaN", "space_group": "Pm-3m", "property": "dilute substitutional solute", "of": {"solute": "C", "on_the_site_of": "N"}, "method": {"name": "r²SCAN supercell, relaxed in a fixed cell and corrected for its strain", "program": "dft", "known_error": "In pure non-magnetic metals, plain r²SCAN missed 22 measured heats of solution by 0.13 eV on average and up to 0.5, 32 changes of volume by 0.6 Å³ and up to 3.8, with transition metals' the worst, and 18 bindings with a vacancy by 0.07 eV and up to 0.2, and all three heats at saturation were 0.3 to 0.7 eV too high; no compound was checked."}, "notes": ["One atom of C took the place of one of N in a supercell of 50 atoms that repeats every 9.8 Å, and the atoms were relaxed in the fixed cell.", "Only the kinds of vacancy beside the solute were calculated, and the host's commonest may be another."], "values": {"replaces": "N", "heat_of_solution_from_its_element_eV": -2.38, "chemical_potential_of_the_replaced_atom_for_that_heat_from_its_element_eV": -4.81, "heat_of_solution_at_saturation_eV": 0.01, "change_of_volume_Å3_per_solute_atom": 5.4, "strongest_binding_with_a_neighbouring_vacancy_that_is_not_rare_at_that_chemical_potential_eV": 0.04, "that_vacancy_is_of": "N"}, "structure": {"cell": {"a": 4.369}, "sites": [["Sc", "3c", 0, 0.5, 0.5], ["Ga", "1a", 0, 0, 0], ["N", "1b", 0.5, 0.5, 0.5]], "relaxed_in": "r²SCAN", "starting_structure": "a calculated one, made by putting other elements into a structure from the Materials Project or the Crystallography Open Database and relaxing it with the learned potential PET-OMat"}, "ground_state": {"method": "r²SCAN", "program": "dft", "energy_above_hull_meV_per_atom": 0, "magnetic_order": "none"}, "notes_on_the_results": {"notes": ["Its heat of solution on N is −2.38 eV, counted from graphite (space group P6_3/mmc), so dissolving it gives off heat. That is for the growth of the host that favours the solute most, with a chemical potential, counted from the element at 0 K, of −4.81 eV for N, in equilibrium with elemental Sc and solid Sc₂Ga (structure by analogy). At saturation the heat on N is 0.01 eV, with chemical potentials, counted from the elements at 0 K, of −1.99 eV for C and −4.40 eV for N, in equilibrium with solid Sc₆Ga₂CN from Alexandria. That heat depends on how stable solid Sc₆Ga₂CN really is, for which only a predicted structure was used. With little or no cost even then, it may dissolve far beyond the dilute limit, or form a compound that isn't listed. The other elements' sites weren't calculated, and may be cheaper.", "Relaxing moves the nearest atoms: 6 Sc by 0.01 Å outwards. The C stays on the site, and as nearest neighbours has 6 Sc at 2.20 Å. By the cell's stress and the host's bulk modulus, each atom of C would swell the crystal by 5.4 Å³, or 32% of a mean atom's volume. This state has no moments, and no run started with one on the solute.", "Its binding energy with a vacancy of N at 4.37 Å is 0.04 eV, so they attract. There the C, which is on N, moves 0.01 Å towards the empty site. With other neighbours it is −0.52 eV for Sc at 2.18 Å. Each is counted from the solute and the vacancy in cells of their own, with every cell corrected for its strain. A lone vacancy takes 0.65 eV on N and 1.99 eV on Sc, in the growth for which the heat of solution is given. A kind that takes over 0.3 eV more than the cheapest is rare, and its binding doesn't count.", "No site between the atoms was calculated. Each cell was relaxed again after the C, or a lone vacancy's neighbour, had been pushed 0.3 Å off its place, so that no symmetry could hold it. That gained no more than 0.02 eV. A lower form may still have been missed. Zero-point motion and the entropy of vibrations are left out."]}, "run_times": {"this_property": ["Choice of a supercell: 3 s on 16 vCPUs (AMD EPYC).", "r²SCAN single point, 3 runs (5 atoms, 1,800 k-points): 73 to 77 s each on 4 vCPUs (Intel Xeon), summing to 3.8 min.", "r²SCAN single point, 10 runs: from 74 s to 7.5 min (both of those: 49 atoms, 3×3×3 k-mesh, spin-polarised) on 16 vCPUs (Intel Xeon), summing to 36 min.", "r²SCAN relaxation in a fixed cell, 15 runs (3×3×3 k-mesh): from 43 s (50 atoms, 3 steps) to 1.7 min (49 atoms, 5 steps) on 16 vCPUs (Intel Xeon), summing to 18 min.", "Together these used 15 vCPU-hours.", "Its runs, timed or not, include those on the perfect crystal, but not any shared ones behind its elements' energies and its competing phases."]}}